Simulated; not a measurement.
{"formula": "Ba2CaRuO6", "space_group": "Fm-3m", "property": "optical response and colour of a metal", "method": {"name": "r²SCAN", "program": "dft", "known_error": "In our tests on 21 metals, its reflectance near 633 nm missed the measured one by 4 percentage points in the median, but by 19 to 28 in copper, TiN and AuAl₂, and in an earlier test by 38 in VN."}, "notes": ["The spectrum is that of independent particles, without local fields or spin–orbit coupling. The free electrons' damping isn't calculated, but taken as 0.1 eV. The transitions between bands are smeared by 0.1 eV, and their lifetimes, which would smooth peaks and dips, are left out.", "A reflectance is a flat surface's at normal incidence, and the colour is that of its mirror reflection in daylight. They and ε are means over polarisations. The film is free-standing and has that mean ε, and the sunlight is AM1.5G. The sphere is far smaller than the wavelength, and a value for a range is a mean over photon energy.", "These are the figures of the magnetic order that is given, and can change much with that order. The plasma energy and colour can be far off if the moments are false.", "The lowest plasmon is taken as the first energy at which ε₁ rises through zero with an ε₂ under 2, or under 5 if that zero is sharp. The strongest peak of energy loss can lie far higher.", "The remaining notes are on the crystal's structure and ground state.", "Without a U, r²SCAN can turn an insulating oxide or halide with moments into a metal.", "r²SCAN can give a metal moments that are too large, or that the real one lacks, and can choose the wrong order."], "caution": "The crystal's structure or ground state is in some doubt; see the notes after the results.", "structure": {"cell": {"a": 8.343}, "sites": [["Ba", "8c", 0.25, 0.25, 0.25], ["Ca", "4a", 0, 0, 0], ["Ru", "4b", 0.5, 0.5, 0.5], ["O", "24e", 0.2707, 0, 0]], "relaxed_in": "r²SCAN", "starting_structure": "a calculated one from the Open Quantum Materials Database"}, "values": {"unscreened_plasma_energy_of_free_electrons_eV": 1.33, "lowest_plasmon_eV": 0.69, "interband_onset_eV": null, "width_of_clear_window_above_plasmon_eV": 0.85, "reflectance_percent": {"450 nm": 29, "550 nm": 23, "633 nm": 26, "650 nm": 25}, "permittivity_at_633_nm": {"ε1": 7.9, "ε2": 3.9}, "interband_ε2": {"0.5 eV": 1.3, "0.75 eV": 0.17, "1 eV": 0.15, "1.25 eV": 0.47, "1.5 eV": 0.88, "2 eV": 4.3, "3 eV": 4.3, "5 eV": 0.09}, "colour_CIELAB": {"L*": 56, "a*": 5, "b*": -6, "C*": 8}, "sunlight_absorbed_by_an_opaque_piece_percent": 78, "daylight_through_a_10_nm_film_percent": 61, "absorption_of_a_small_sphere_in_water_um2_per_um3": {"400 to 700 nm": 15, "700 to 1350 nm": 1.3}, "mean_interband_ε2_from_800_to_2500_nm": 0.44}, "ground_state": {"method": "r²SCAN", "program": "dft", "energy_above_hull_meV_per_atom": 0, "magnetic_order": "ferromagnetic"}, "notes_on_the_results": {"notes": ["With the transitions between bands, the lowest plasmon lies at 0.69 eV, where the mean ε₁ rises through zero and ε₂, with the free electrons' part, is 0.84.", "Up to 8 eV, the mean ε₂ of the transitions between bands has local peaks of 6.8 at 2.8 eV, 5.6 at 6.0 eV and 8.7 at 7.7 eV. It is already over 1 at 0.3 eV, the lowest energy that is looked at, so no onset is given. But it falls under 1 higher up. Counting only energies below 5 eV, it stays there longest from 3.79 eV, and that stretch ends at 5.46 eV. It stays under 1 from the plasmon up to 1.53 eV, which is a clear window of 0.85 eV.", "Between 0.5 and 5 eV, a small sphere of it in water absorbs with its most prominent peak at 2.96 eV, where its cross-section for each volume is 33 μm² per μm³ and ε is 1.2 + 4.8i. The sphere's plasmon needs ε₁ near −3.5 and a small ε₂.", "The remaining notes are on the crystal's structure and ground state.", "The crystal's relaxation began in space group I4/m with 10 atoms in the primitive cell, and ended within 0.03 Å of the higher symmetry of space group Fm-3m.", "The Ru ions lie on a symmetry axis and, by a rough count from the net moment, may have their d level partly filled. Uniform strains that split it led to no clearly lower state, but no run started from a Jahn–Teller distortion that alternates from ion to ion. So r²SCAN could have missed a gap that needs such a distortion, or an order of the orbitals or charges.", "The ground state leaves out spin–orbit coupling, which is strong on Ru, and can change or remove the moments, and with them the order and any gap."]}, "run_times": {"this_property": ["r²SCAN single point with independent-particle optics (10 atoms, 576 k-points, 288-point k-mesh for the optics, 108 bands, k·p interpolation between the k-points, spin-polarised): 39 s on 16 vCPUs (AMD EPYC)."]}}